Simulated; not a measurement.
{"formula": "Sc2S3", "space_group": "Fddd", "property": "self-trapping of a carrier as a small polaron", "of": {"carrier": "hole"}, "method": {"name": "r²SCAN supercell at one k-point, searched from several distortions in PBEsol, with the carrier's self-interaction avoided by taking its energy from an orbital of the distorted, neutral cell and its forces from a run with a twentieth of it, and corrected for the cell's size", "program": "VASP 6.6.1, with our DFT code for the permittivities, and pydefect 0.10.1 for the correction", "known_error": "In 34 cases in oxides and halides, of which only three were free holes, it agreed with measurement on whether a carrier traps itself."}, "notes": ["A starting distortion around a single atom was calculated for S, and for no other element.", "The remaining notes are on the crystal's structure and ground state.", "The gap in r²SCAN is typically 20 to 30% too narrow, by our tests."], "structure": {"origin_choice": 2, "cell": {"a": 7.414, "b": 10.418, "c": 22.121}, "sites": [["Sc", "16g", 0.125, 0.125, 0.0414], ["Sc", "16g", 0.125, 0.125, 0.3775], ["S", "16e", 0.3654, 0.125, 0.125], ["S", "32h", 0.1166, 0.3702, 0.2056]], "relaxed_in": "r²SCAN", "starting_structure": "a calculated one from the Materials Project"}, "values": {"trapping_energy_eV": 0.0}, "ground_state": {"method": "r²SCAN", "program": "our DFT code", "energy_above_hull_meV_per_atom": 0, "magnetic_order": "none"}, "notes_on_the_results": {"notes": ["The supercell has 60 atoms, and its images lie 10.4 Å apart. In that cell, at one mean-value k-point, away from Γ, VASP relaxed four starting distortions with PBEsol, in which none bound the hole, and then the likeliest that hadn't stayed localised with r²SCAN. In r²SCAN, at that k-point, the undistorted cell's highest filled orbital is 92% on S and 8% on Sc, counting only what lies within spheres about the atoms.", "No self-trapped hole was found. Held on a pair of S that were 3.57 Å apart, it costs 0.23 eV more than a free hole at the valence-band top, and is on the verge of spreading out. So the trapping energy is given as 0. A large polaron, wider than the cell, isn't ruled out."]}, "run_times": {"this_property": ["Our DFT code, r²SCAN single point (20 atoms, 24 k-points): 10 s on 4 vCPUs (AMD EPYC).", "Our DFT code, r²SCAN DFPT Γ-point phonons, permittivity and Born charges with their ground state (20 atoms, 48 k-points, further k-points of its own for the field's response): 70 s on 16 vCPUs (AMD EPYC).", "pydefect, finite-size charge corrections, 3 runs: 2 to 4 s each on 4 vCPUs (AMD EPYC), summing to 9 s."]}}